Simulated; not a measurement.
{"formula": "CaMg3O4", "space_group": "Pmmm", "property": "Bader charges", "method": {"name": "r²SCAN, with Bader's analysis of the density", "program": "our DFT code", "known_error": "In our tests on over 100 crystals, our DFT code's and VASP's mean charges of an element differed by 0.01 e in the median, and by about 0.3 e at most, in perchlorates, where our DFT code's match a calculation with all the electrons."}, "notes": ["Sites are numbered by element in the order of the structure's list, and are given only where an element's atoms differ by 0.05 e or more.", "A Bader charge is not an oxidation state: in a salt it's usually smaller, and in an alloy it also counts how the atoms share the space.", "Our own script averages the atoms' charges, and gives any maximum of the density on a bond between two like atoms of a non-metal or metalloid to those atoms.", "The remaining notes are on the crystal's structure and ground state.", "The gap in r²SCAN is typically 20 to 30% too narrow, by our tests."], "values": {"mean_charges_e": {"Ca": 1.49, "Mg": 1.74, "O": -1.68}, "charges_of_unlike_sites_e": {"O1": -1.66, "O2": -1.75, "O3": -1.66}, "mean_basin_volumes_Å3": {"Ca": 10.2, "Mg": 4.8, "O": 14.9}}, "structure": {"cell": {"a": 3.067, "b": 4.426, "c": 6.198}, "sites": [["Ca", "1a", 0, 0, 0], ["Mg", "1c", 0, 0, 0.5], ["Mg", "2t", 0.5, 0.5, 0.2617], ["O", "1e", 0, 0.5, 0], ["O", "1g", 0, 0.5, 0.5], ["O", "2s", 0.5, 0, 0.2734]], "relaxed_in": "r²SCAN", "starting_structure": "a calculated one from the Open Quantum Materials Database"}, "ground_state": {"method": "r²SCAN", "program": "our DFT code", "energy_above_hull_meV_per_atom": 101, "magnetic_order": "none"}, "run_times": {"this_property": ["Our DFT code, r²SCAN single point with Bader charges (8 atoms, 420 k-points): 7 s on 4 vCPUs (AMD EPYC)."]}}